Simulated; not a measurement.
{"formula": "InVO4", "space_group": "Cmcm", "property": "lattice thermal conductivity", "of": {"temperature_K": 300}, "method": {"name": "the phonons' Boltzmann equation with three-phonon, four-phonon and isotope scattering, and wave-like tunnelling between branches, on forces from r²SCAN", "program": "The DFT code, phono3py 4.13 and FourPhonon 1.3, with our own scripts for the force constants", "known_error": "In our test of r²SCAN near 300 K on 44 crystals that are bonded in three dimensions, it lay typically 13% above single crystals' measured values and 50% above polycrystals', and one in ten was off by a factor of 2."}, "notes": ["The crystal is taken as perfectly ordered, and any mixing of its elements on one kind of site, as in a solid solution, would usually lower the conductivity, and greatly if their masses differ widely.", "The conductivity is a mean over directions, for the perfect lattice as it is at 0 K, whether or not that survives to this temperature.", "The force constants were fitted to the forces in 118 randomly displaced supercells, with Born charges found by perturbation theory with r²SCAN.", "The strongest bonds set the cubic forces' share, which says little of a loosely held atom.", "The carriers' medians are weighted by the heat that each mode carries, and that of the free path needn't be the product of the other two. These medians follow whichever modes still carry the heat, so more scattering can raise them.", "Branches are counted from the lowest at each wavevector.", "The phonons' mesh has 630 wavevectors, and a listed mode's share of the heat is that of all its equivalent wavevectors together. The modes nearest Γ also stand for the longer waves that the mesh misses, so their shares, and those of the lowest frequencies, depend on the mesh.", "Tunnelling between branches is in the conductivity, and is left out of the shares of the heat and of the medians. Tunnelling isn't calculated again for any figure in grains, with one isotope or without four-phonon scattering.", "The grains' walls are taken to scatter every phonon.", "Wavevectors q are in the reciprocal axes of the conventional cell.", "The remaining notes are on the crystal's structure and ground state.", "In our tests on thirteen oxides of pentavalent V, the gap in r²SCAN was from 13% narrower than the measured one to 30% wider, and more often wider."], "values": {"conductivity_W_per_m_K": 12, "conductivity_by_axis_W_per_m_K": {"a": 15, "b": 9.2, "c": 11}, "isotopically_pure_conductivity_W_per_m_K": 12, "conductivity_in_100_nm_grains_W_per_m_K": 6.2, "lattice_thermal_diffusivity_mm2_per_s": 5.2, "isochoric_heat_capacity_MJ_per_m3_K": 2.25, "heat_carriers": {"median_free_path_nm": 79, "median_speed_km_per_s": 2.9, "median_lifetime_ps": 27, "percent_of_heat_capacity_that_carries_half_the_heat": 0.79}, "frequency_below_which_heat_is_carried_cm-1": {"50%": 55, "90%": 162}, "percent_of_heat_by_frequency_cm-1": {"0 to 50": 41, "50 to 100": 39, "100 to 150": 9, "150 to 200": 4, "200 to 250": 2, "250 to 300": 1, "over 300": 4}, "percent_of_heat_by_branch": {"1": 26, "2": 26, "3": 28, "4": 3, "5": 5, "6": 2, "7 to 36": 11}, "modes_that_carry_the_most_heat": [{"branch": 3, "at": "q = (1/9, 0, 0)", "equivalent_wavevectors": 2, "frequency_cm-1": 43, "speed_km_per_s": 6.4, "lifetime_ps": 100, "percent_of_heat": 4.6}, {"branch": 3, "at": "q = (1/9, 1/5, 0)", "equivalent_wavevectors": 4, "frequency_cm-1": 55, "speed_km_per_s": 5.7, "lifetime_ps": 44, "percent_of_heat": 3.2}, {"branch": 3, "at": "q = (0, 0, 1/7)", "equivalent_wavevectors": 2, "frequency_cm-1": 40, "speed_km_per_s": 5.4, "lifetime_ps": 79, "percent_of_heat": 2.9}, {"branch": 3, "at": "q = (0, 1/5, 0)", "equivalent_wavevectors": 2, "frequency_cm-1": 36, "speed_km_per_s": 4.6, "lifetime_ps": 95, "percent_of_heat": 2.8}, {"branch": 2, "at": "q = (1/9, 1/5, 1/7)", "equivalent_wavevectors": 8, "frequency_cm-1": 39, "speed_km_per_s": 3.1, "lifetime_ps": 71, "percent_of_heat": 2.6}, {"branch": 2, "at": "q = (1/9, 0, 1/7)", "equivalent_wavevectors": 4, "frequency_cm-1": 31, "speed_km_per_s": 3.1, "lifetime_ps": 120, "percent_of_heat": 2.4}, {"branch": 1, "at": "q = (1/9, 0, 0)", "equivalent_wavevectors": 2, "frequency_cm-1": 18, "speed_km_per_s": 2.7, "lifetime_ps": 270, "percent_of_heat": 2.2}, {"branch": 3, "at": "q = (1/9, 1/5, 1/7)", "equivalent_wavevectors": 8, "frequency_cm-1": 68, "speed_km_per_s": 5.2, "lifetime_ps": 19, "percent_of_heat": 2.0}], "heat_capacity_weighted_anharmonic_linewidth_percent_of_frequency": 1.5, "cubic_forces_at_classical_thermal_displacements_percent_of_harmonic": 14, "four_phonon_percent_of_heat_carrying_phonons_scattering": 7, "tunnelling_percent_of_conductivity": 2}, "structure": {"cell": {"a": 5.745, "b": 8.523, "c": 6.645}, "sites": [["In", "4a", 0, 0, 0], ["V", "4c", 0, 0.3599, 0.25], ["O", "8f", 0, 0.248, 0.0458], ["O", "8g", 0.2431, 0.9752, 0.25]], "relaxed_in": "r²SCAN", "starting_structure": "a measured one from the Crystallography Open Database"}, "ground_state": {"method": "r²SCAN", "program": "dft", "energy_above_hull_meV_per_atom": 0, "magnetic_order": "none"}, "notes_on_the_results": {"notes": ["The conductivity would be 8% higher without four-phonon scattering, and 1% higher in the relaxation-time approximation.", "Our own correction for the longest sound waves, which phono3py's mesh samples poorly, gives 15% of the conductivity.", "A separate calculation of its harmonic spectrum, by frozen waves, found no imaginary mode at its own wavevectors."]}, "run_times": {"this_property": ["Drawing of randomly displaced supercells: 2 s on 4 vCPUs (AMD EPYC).", "r²SCAN single point, 90 runs: from 12 s (36 atoms, 6 k-points) to 68 s (60 atoms, 4 k-points) on 4 vCPUs (AMD EPYC), summing to 46 min.", "r²SCAN single point, 32 runs (60 atoms): from 10 s (6 k-points) to 35 s (2×2×2 k-mesh) on 16 vCPUs, summing to 9.1 min.", "r²SCAN DFPT permittivity and Born charges with their ground state (12 atoms, 60 k-points): 39 s on 16 vCPUs (AMD EPYC).", "phono3py and FourPhonon, phonon Boltzmann transport with three-phonon scattering and randomly sampled four-phonon processes, after a fit of force constants to given forces (12 atoms, 630 three-phonon q-points): 3.3 min on 16 vCPUs (AMD EPYC).", "Together these used 6.5 vCPU-hours."]}}